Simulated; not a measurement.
{"fragment": "Rh(cyclo[CCH2CH2CHCHCH2CH2CH])", "formula": "RhC8H11", "face": "Rh(100)", "about": "Part of a network of reactions for the thermal atomic layer deposition of Rh on itself. The slab was cut from the crystal at rev-vdW-DF2's lattice (a = 3.811 Å), and is 7.6 Å thick, with its lowest 60% of atoms held. In rev-vdW-DF2 its surface energy is 14% above that of the lowest face that was tried, (111). In rev-vdW-DF2's tests of this slab with Cl, CO and an adatom, a finer k-mesh than the energies' moved an energy of adsorption by up to 0.01 eV (0.6%), a wider cell (where the site was the same) by 0.007 eV (0.4%), and more held layers by 0.02 eV (1.1%), where the percentages are of those energies' mean size.", "method": "Plane-wave PAW DFT. rev-vdW-DF2 made the structures and vibrations, from starts that learned potentials proposed, and r²SCAN+rVV10, optB88-vdW and RPBE are single points on those structures. optB88-vdW is close kin to rev-vdW-DF2, so their agreement shows little, and RPBE has no dispersion, so it binds large fragments too weakly. A star marks what is adsorbed. Each fragment is alone in its cell on a clean face, where a film that grows is crowded and rough. Energies are electronic, with no zero-point energy unless they say so. The slab is Rh80, with its lowest 48 atoms held, in a cell of 1.16 nm² by 27.5 Å, with a dipole correction. Its k-mesh is 2×2 shifted for structures and 3×3 for energies, which are extrapolated from a Gaussian smearing of 0.2 eV. Each energy had a search for lower electronic states. rev-vdW-DF2's also tested for a magnet, and the other methods have spin only where it found one. Free molecules and solids were relaxed in rev-vdW-DF2 too, in cells and meshes of their own, and each method has one cutoff for them and the slab. Atoms count as bonded within 1.22 times the sum of their covalent radii plus 0.1 Å, and hollows of different stacking aren't told apart. Wavenumbers are with the slab held still, so by the reduced mass the stretch of a bond to one of its atoms is too low, by up to about half where that atom is much the lighter.", "search": "The learned potential PET-MAD relaxed 112 starts, which were made by docking it at random sites. It then tried 96 changes to the lowest. Another learned potential relaxed 144 more starts. DFT relaxed 5 of the proposed structures.", "known_errors": ["Against 9 binding energies of H, O and small molecules on Ru, Rh and Ir, derived from measurements, the mean absolute error was 0.33 eV (29% of the mean size) in rev-vdW-DF2, 0.49 (43%) in r²SCAN+rVV10, 0.33 (29%) in optB88-vdW and 0.29 (25%) in RPBE. In rev-vdW-DF2, all of them were too strong. RPBE's error is mostly that of NH₃ and two alkanes, which it binds too weakly or not at all. In rev-vdW-DF2, 7 differences between them of over 0.2 eV (0.61 on average) were 25% off, and 100% had the right sign. So rev-vdW-DF2 missed our pass mark (0.2 eV and 25%, with differences under 50% off and 85% right in sign). Trends between faces are barely tested. No measured case had a halogen, a precursor or a large ligand, or was on Mo or a compound.", "In all 26 whole reactions that were checked against tabulated enthalpies (of metal halides, carbonyls and RuO₄), all four methods put the way from the gaseous precursor to the film too far uphill, by a mean 1.6 to 1.9 eV a molecule (47% to 57% of the mean size). Their spread doesn't show this error, and how it's shared among the steps is unknown.", "A random 75 early fragments were searched again, about three times as hard and from another seed. In rev-vdW-DF2 that found a state over 0.1 eV lower (3% of a mean formation energy) in 6 of them, by at most 0.8 eV. The larger ones among them had had about 50 to 65 starts on PET-MAD, where later ones have 112."], "first_starts_that_became_something_else_on_PET-MAD": {"RhH(cyclo[CCCH2CH2CHCHCH2CH2])*": 3, "Rh([CH]1[CH2][CH2][CH]2[CH][CH2][CH2][C]12)*": 2, "Rh(cyclo[CCCH2CH2CCHCH2CH2])* + 2 H*": 2, "RhH(cyclo[CCH2CH2CCHCH2CH2CH])*": 1, "others": 6}, "formation_energy_eV": {"reaction": "Rh(solid) + 8 CH4(g) → Rh(cyclo[CCH2CH2CHCHCH2CH2CH])* + 10.5 H2(g)", "rev-vdW-DF2": 6.61, "r²SCAN+rVV10": 7.24, "optB88-vdW": 6.66, "RPBE": 9.39, "range": "2.78 eV, 37% of their mean size (0.63 eV without RPBE)", "signs": "agree"}, "in_rev-vdW-DF2": {"bonded": "Rh to 4 Rh; C to 1 Rh; C to 2 Rh; H to 1 Rh", "bonds_to_the_slab_Å": {"Rh1–Rh(s)": [2.52, 2.62, 2.63, 2.71], "C2–Rh(s)": [2.05], "C3–Rh(s)": [2.11, 2.37], "H4–Rh(s)": [1.83]}, "own_bonds_Å": {"Rh1–C2": 2.02, "C2–C3": 1.49, "C3–H4": 1.2, "C3–C5": 1.53, "C5–C8": 1.53, "Rh1–C11": 2.19, "C8–C11": 1.51, "Rh1–C13": 2.15, "C11–C13": 1.41, "C13–C15": 1.52, "C2–C18": 1.53, "C15–C18": 1.56}, "bader_charge_e": -0.06, "bader_charges_e": {"Rh1": 0.2, "C2": -0.18, "C3": -0.17, "C5": 0.05, "C8": 0.04, "C11": -0.09, "C13": -0.1, "C15": 0.05, "C18": 0.04}, "work_function_eV": {"clean": 5.37, "with_it": 4.32}, "d_band_centre_of_the_bonded_atoms_when_clean_eV": -1.7, "largest_move_of_a_slab_atom_Å": 0.17, "wavenumbers_cm-1": "73 78 97 130 139 170 194 205 237 293 312 333 372 413 467 518 550 646 655 725 765 780 826 840 856 907 919 960 974 986 1015 1063 1094 1149 1162 1175 1195 1223 1258 1271 1285 1320 1329 1352 1391 1414 1417 1449 1458 1944 2856 2891 2899 2913 2943 2957 2971 2993 3006 3022", "poses_and_their_eV_above_it_on_the_structures_mesh": [["Rh to 4 Rh; C to 1 Rh; C to 2 Rh; H to 1 Rh", 0.0], ["Rh to 4 Rh; C to 1 Rh", 0.11], ["Rh to 4 Rh; C to 2 Rh; C to 1 Rh; H to 1 Rh", 0.12], ["Rh to 4 Rh; C to 1 Rh (×2); H to 1 Rh", 0.14], ["Rh to 4 Rh; C to 2 Rh (×2); H to 1 Rh", 0.21]], "structure_Å": "Rh1 0.00 0.00 1.80; C2 -1.98 -0.37 1.93; C3 -2.67 0.94 1.77; H4 -3.82 0.65 1.66; C5 -2.63 1.93 2.95; H6 -3.13 1.45 3.81; H7 -3.24 2.80 2.68; C8 -1.23 2.43 3.33; H9 -1.32 2.99 4.29; H10 -0.91 3.18 2.58; C11 -0.11 1.43 3.46; H12 0.88 1.89 3.48; C13 -0.19 0.10 3.94; H14 0.75 -0.34 4.30; C15 -1.46 -0.61 4.38; H16 -1.20 -1.42 5.08; H17 -2.11 0.08 4.93; C18 -2.22 -1.23 3.17; H19 -3.30 -1.31 3.37; H20 -1.85 -2.25 2.98; Rh(s) 1.24 -1.27 0.02; Rh(s) 1.24 1.49 0.02; Rh(s) -1.57 -1.28 0.13; Rh(s) -1.50 1.49 0.10; Rh(s) -4.21 1.45 0.05"}, "run_times": ["a search for a fragment's poses with the learned potential PET-MAD (100 atoms): 997 s on 16 vCPUs (AMD EPYC).", "relaxations with a learned potential, and not DFT (100 atoms): 33 s on one shared H100.", "rev-vdW-DF2 relaxation of a slab, 6 runs (80 to 100 atoms): 67 to 513 s each on 16 vCPUs (AMD EPYC, Intel Xeon).", "rev-vdW-DF2 single point on a slab, with a search for lower electronic states, 3 runs (80 to 100 atoms): 27 to 740 s each on 16 vCPUs (AMD EPYC).", "r²SCAN+rVV10 single point on a slab, with a search for lower electronic states, 2 runs (80 to 100 atoms): 194 to 501 s each on 16 vCPUs (AMD EPYC, Intel Xeon).", "optB88-vdW single point on a slab, with a search for lower electronic states, 2 runs (80 to 100 atoms): 53 to 218 s each on 16 vCPUs (AMD EPYC, Intel Xeon).", "RPBE single point on a slab, with a search for lower electronic states, 2 runs (80 to 100 atoms): 59 to 164 s each on 16 vCPUs (AMD EPYC, Intel Xeon).", "rev-vdW-DF2 force constants of an adsorbate by finite differences in the DFT code, 4 runs (100 atoms): 970 to 2,848 s each on 16 vCPUs (Intel Xeon)."]}